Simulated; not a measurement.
{"formula": "Zr3CuZn2", "space_group": "P4/mmm", "property": "optical response and colour of a metal", "method": {"name": "r²SCAN", "program": "dft", "known_error": "In our tests on 21 metals, its reflectance near 633 nm missed the measured one by 4 percentage points in the median, but by 19 to 28 in copper, TiN and AuAl₂, and in an earlier test by 38 in VN."}, "notes": ["The spectrum is that of independent particles, without local fields or spin–orbit coupling. The free electrons' damping isn't calculated, but taken as 0.1 eV. The transitions between bands are smeared by 0.1 eV, and their lifetimes, which would smooth peaks and dips, are left out.", "A reflectance is a flat surface's at normal incidence, and the colour is that of its mirror reflection in daylight. They and ε are means over polarisations. The film is free-standing and has that mean ε, and the sunlight is AM1.5G. The sphere is far smaller than the wavelength, and a value for a range is a mean over photon energy.", "The lowest plasmon is taken as the first energy at which ε₁ rises through zero with an ε₂ under 2, or under 5 if that zero is sharp. The strongest peak of energy loss can lie far higher. Over 8 eV ε₁ often grazes zero, so the plasmon can be many eV wide, and another zero could have counted. Its energy hasn't been tested against measurement."], "structure": {"cell": {"a": 3.278, "c": 10.045}, "sites": [["Zr", "1a", 0, 0, 0], ["Zr", "2g", 0, 0, 0.3381], ["Cu", "1d", 0.5, 0.5, 0.5], ["Zn", "2h", 0.5, 0.5, 0.1701]], "relaxed_in": "r²SCAN", "starting_structure": "a calculated one from the Alexandria database"}, "values": {"unscreened_plasma_energy_of_free_electrons_eV": 3.19, "polarisation_of_plasmon_and_onset": "none, as they are those of the mean ε", "lowest_plasmon_eV": 14.94, "interband_onset_eV": null, "reflectance_percent": {"450 nm": 49, "550 nm": 54, "633 nm": 56, "650 nm": 56}, "permittivity_at_633_nm": {"ε1": 0.89, "ε2": 24}, "interband_ε2": {"0.5 eV": 45, "0.75 eV": 36, "1 eV": 33, "1.25 eV": 27, "1.5 eV": 24, "2 eV": 23, "3 eV": 14, "5 eV": 7.7}, "colour_CIELAB": {"L*": 79, "a*": 0, "b*": 5, "C*": 5}, "sunlight_absorbed_by_an_opaque_piece_percent": 45, "daylight_through_a_10_nm_film_percent": 22, "width_of_hyperbolic_range_eV": 0.0, "absorption_of_a_small_sphere_in_water_um2_per_um3": {"400 to 700 nm": 15, "700 to 1350 nm": 5.0}, "mean_interband_ε2_from_800_to_2500_nm": 32}, "ground_state": {"method": "r²SCAN", "program": "dft", "energy_above_hull_meV_per_atom": 33, "magnetic_order": "none"}, "notes_on_the_results": {"notes": ["The mean ε₁ first rises through zero at 0.67 eV, but with an ε₂ of 42 that is too damped to count as a plasmon. The lowest zero that is sharp, or has little loss, is the plasmon at 14.94 eV.", "The mean ε₂ of the transitions between bands is already over 1 at 0.3 eV, the lowest energy that is looked at, so no onset is given. A clear window, in which it stays under 1 just above the plasmon, is looked for only where the plasmon lies under 5 eV.", "At 633 nm, by axis, ε is 2.4 + 24i across c and −2.1 + 24i along c. Depending on the polarisation, it reflects 55% across c and 58% along c, a contrast of 3 points.", "The absorption of a small sphere of it in water has no strong, clear peak between 0.5 and 5 eV, but rises to 62 μm² per μm³ by 5 eV. The sphere's plasmon needs ε₁ near −3.5 and a small ε₂.", "From 6.12 eV to 6.56 eV, ε₁ is negative for one polarisation and positive for another, and that is the widest of several such stretches. But to count as hyperbolic it has to be larger in size than ε₂ in both, and no such range is 0.05 eV wide. Within that stretch it comes nearest at 6.15 eV, where ε is −0.27 + 6.0i across c and 0.25 + 5.8i along c."]}, "run_times": {"this_property": ["r²SCAN single point with independent-particle optics (6 atoms, 588 k-points, 147-point k-mesh for the optics, 88 bands, k·p interpolation between the k-points): 32 s on 4 vCPUs (AMD EPYC)."]}}